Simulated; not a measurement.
{"formula": "C20H28CoN4O12", "space_group": "P-1", "property": "orbital make-up of the electronic states", "method": {"name": "r²SCAN+rVV10, with Löwdin's projections of the states", "program": "our DFT code", "known_error": "In our tests on 61 crystals, our DFT code and VASP agreed within 0.05 eV on a centre and 1 point on a share nine times in ten, but another choice of orbitals often changes a share by 10 to 60% of itself, and typically moves a centre by 0.1 eV, or by 0.3 for an early metal's d and 0.7 for a metal's p."}, "notes": ["Our DFT code projects the states on free atoms' orbitals, made orthogonal by Löwdin's method, and our own script averages over energy, so counts and shares are approximate.", "A shell's centre is the mean energy of the middle 80% of its filled states, over all its element's atoms, and its marks are the means around their 10% and 90% points. Its count includes its share of the bonds, so a formally empty shell has one too.", "Energies are from the valence-band top, and states are counted down to −12 eV. A shell may have gaps between its marks, so its centre is a mean and needn't be a level. Weight in a distant band can pull a mark far out, and the centre too.", "The shares of the highest filled and the lowest empty state are means over any states that are degenerate with them. Those within 0.3 eV can differ, since a flatter band nearby can outweigh that state.", "The rest of the states lies in shells that aren't named, such as most elements' outer s, or in no orbital, as between the atoms. Most metals' empty p shells aren't projected on, so their neighbours' counts and shares take in part of that weight.", "The remaining notes are on the crystal's structure and ground state.", "Without a U, the gap in r²SCAN+rVV10 of a compound with moments on an open d shell can be several times too narrow.", "r²SCAN+rVV10 can choose the wrong magnetic order, or give one to a crystal that really has none."], "caution": "Some of these results are doubtful; see the notes after them.", "values": {"filled_shells": {"N 2p": {"electrons_per_atom": 3.8, "centre_eV": -5.87, "lower_mark_eV": -10.4, "upper_mark_eV": -2.1}, "H 1s": {"electrons_per_atom": 0.5, "centre_eV": -7.49, "lower_mark_eV": -10.3, "upper_mark_eV": -4.2}, "Co 3d": {"electrons_per_atom": 7.2, "centre_eV": -1.73, "lower_mark_eV": -5.1, "upper_mark_eV": 0.0}, "C 2p": {"electrons_per_atom": 2.5, "centre_eV": -5.77, "lower_mark_eV": -9.8, "upper_mark_eV": -2.2}, "O 2p": {"electrons_per_atom": 4.9, "centre_eV": -4.64, "lower_mark_eV": -8.7, "upper_mark_eV": -2.0}}, "shares_within_0.3_eV_of_the_valence_band_top_percent": {"Co 3d": 88, "O 2p": 4, "C 2p": 3, "N 2p": 2, "H 1s": 1, "the rest": 2}, "shares_within_0.3_eV_of_the_conduction_band_bottom_percent": {"C 2p": 52, "Co 3d": 21, "O 2p": 12, "N 2p": 11, "H 1s": 1, "the rest": 3}, "shares_of_the_highest_filled_state_percent": {"Co 3d": 90, "C 2p": 5, "O 2p": 3, "H 1s": 1, "the rest": 1}, "shares_of_the_lowest_empty_state_percent": {"Co 3d": 59, "C 2p": 25, "N 2p": 7, "O 2p": 6, "the rest": 2}, "other_spins_edge_below_the_valence_band_top_eV": 0.3, "other_spins_edge_above_the_conduction_band_bottom_eV": 0.17, "top_and_bottom_have_opposite_spins": false}, "structure": {"cell": {"a": 6.444, "b": 9.716, "c": 10.386, "alpha": 104.73, "beta": 101.72, "gamma": 109.04}, "sites": [["N", "2i", 0.0122, 0.7793, 0.922], ["N", "2i", 0.0977, 0.7827, 0.2999], ["H", "2i", 0.0702, 0.8815, 0.3277], ["H", "2i", 0.197, 0.0948, 0.2712], ["H", "2i", 0.256, 0.7863, 0.3463], ["H", "2i", 0.2518, 0.1879, 0.8909], ["H", "2i", 0.3126, 0.4039, 0.5213], ["H", "2i", 0.2719, 0.0286, 0.8351], ["H", "2i", 0.2968, 0.1599, 0.5316], ["H", "2i", 0.3325, 0.5977, 0.2536], ["H", "2i", 0.3393, 0.3369, 0.1734], ["H", "2i", 0.3663, 0.8733, 0.0138], ["H", "2i", 0.3784, 0.0799, 0.6319], ["H", "2i", 0.4032, 0.6196, 0.9486], ["H", "2i", 0.405, 0.6853, 0.6258], ["H", "2i", 0.4129, 0.0768, 0.2288], ["Co", "1a", 0, 0, 0], ["C", "2i", 0.041, 0.4916, 0.8373], ["C", "2i", 0.0519, 0.658, 0.5592], ["C", "2i", 0.0745, 0.3429, 0.7971], ["C", "2i", 0.1062, 0.8265, 0.6251], ["C", "2i", 0.1718, 0.4968, 0.1961], ["C", "2i", 0.1775, 0.3513, 0.1508], ["C", "2i", 0.1765, 0.4468, 0.5123], ["C", "2i", 0.2158, 0.7667, 0.9549], ["C", "2i", 0.228, 0.6036, 0.5709], ["C", "2i", 0.2373, 0.6263, 0.9165], ["O", "2i", 0.0533, 0.1257, 0.3939], ["O", "2i", 0.2491, 0.095, 0.9156], ["O", "2i", 0.2631, 0.3423, 0.8549], ["O", "2i", 0.2561, 0.0707, 0.1924], ["O", "2i", 0.3129, 0.9161, 0.7004], ["O", "2i", 0.4339, 0.161, 0.5931]], "relaxed_in": "r²SCAN+rVV10", "starting_structure": "a measured one from the Crystallography Open Database"}, "ground_state": {"method": "r²SCAN+rVV10", "program": "our DFT code", "energy_above_hull_meV_per_atom": 133, "magnetic_order": "ferromagnetic", "kind_of_order_is_decided_in_this_method": false}, "notes_on_the_results": {"notes": ["What a shell has below the lowest energy that is counted, as in the 2s bands of N, O and F, is left out, so its count can be short. That limit may run through a band here, so the marks and centres of N 2p and H 1s may depend on it.", "The remaining notes are on the crystal's structure and ground state.", "Its volume ends 7% smaller than in the measured structure from which it began. The calculation leaves out thermal and zero-point expansion.", "The magnetic order is undecided, since the lowest states are too close to rank with confidence."]}, "run_times": {"this_property": ["Our DFT code, r²SCAN+rVV10 single point with density of states (65 atoms, 45 k-points, 420-point k-mesh for the density of states, spin-polarised): 4.9 min on 16 vCPUs (AMD EPYC)."]}}